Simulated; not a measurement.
{"material": "amorphous SiO₂/largely crystalline HfO₂ with an oxide layer of 75% Dy and 25% Ca", "family": "dipole layers between amorphous silica and largely crystalline hafnia", "design": {"dopant": "Ca", "codopant": "Dy", "share": 75}, "added_cations_1e14_per_cm2": {"Ca": 1.81, "Dy": 5.44}, "method": "Learned potentials made this structure. NEP89 quenched the two films, and PET-MAD relaxed them, and then, with every mass set to 25 u, melted the middle of the stack at 5000 K, held it at 3200 K for 4.5 ps, cooled it to 1400 K in 9 ps and then to 100 K, and relaxed it. r²SCAN in our DFT code at 500 eV (PAW, Γ point, dipole correction) then relaxed it for up to 12 steps, towards 0.12 eV/Å. Atoms tagged 0 stayed where the potentials put them, and those tagged 2 moved as one body. The undoped stacks' and crystalline oxides' values were calculated beforehand in our DFT code, with the same PAW files. A threshold shift is the vacuum step of a blank, which is the same stack with a layer of HfO₂, less this stack's. The learned potential is poor for open 4f shells, so it melted Y in place of Dy, and only the DFT relaxation tells the two apart. There Dy is trivalent, with its 4f electrons held in the core, so their levels are left out of the gap.", "check_against_measurements": "This method missed its check: for six elements, differences between mean shifts were 0.32 V off, where 0.25 was allowed and predicting no change gives 0.44. That supports a large change's direction, and not its size. The other quantities are unchecked. No measured shift was compared for Ca. Measured with Dy alone, in other stacks: about −0.25 V from a 1 nm cap, of which an unknown share reached the interface (Van Elshocht et al., Journal of Vacuum Science and Technology B 27, 209, 2009).", "limits": "There is no silicon channel, gate metal or fixed charge, and the layer was put at the interface by hand. The potentials have no explicit long-range electrostatics. PET-MAD's energies favour large dipoles more than r²SCAN's do, so it probably exaggerates differences between layers. The slab's free faces can set its gap. The melt's height is fixed by an assumed volume for each oxide, which the added thickness mostly repeats.", "note": "This is one small glass. Its step scatters from glass to glass by 0.6 to 1.2 V, depending on the layer, so only the mean of many is a prediction. A state's shares are as our DFT code divides it among the atoms, and another division would give other shares.", "caution": "Some of these results are doubtful; see the notes after them.", "zero_of_the_shifts": "The blank only adds HfO₂ to HfO₂, which should shift nothing, yet its vacuum step lies 0.26 ± 0.05 V from that of the stack with no layer, for an unknown cause. So the zero of these shifts is unsure by about that much, and those from the blank were mostly more negative than the measured ones.", "threshold_shift_of_all_cells_V": {"mean": -0.595, "standard_error": 0.078, "cells": 128, "mean_from_the_stack_with_no_layer": -0.33}, "r2SCAN": {"vacuum_step_hafnia_less_silica_eV": -0.246, "slab_gap_eV": 3.953, "highest_filled_state_shares": {"Si": 0.0, "O": 0.95, "Hf": 0.04, "Dy": 0.01, "Ca": 0.0}, "lowest_empty_state_shares": {"Si": 0.04, "O": 0.53, "Hf": 0.09, "Dy": 0.28, "Ca": 0.06}, "threshold_shift_V": -0.375, "largest_force_left_eV_per_angstrom": 0.109, "dopants": {"Ca": {"effective_coordination_number": 4.38, "oxygen_bond_angstrom": 2.314, "share_of_its_oxygens_on_Si": 0.89, "share_of_its_oxygens_on_Hf": 0.11}, "Dy": {"effective_coordination_number": 5.7, "oxygen_bond_angstrom": 2.261, "share_of_its_oxygens_on_Si": 0.41, "share_of_its_oxygens_on_Hf": 0.72}}, "Si_O_Si_bridges": 41, "oxygens_on_one_Si": 14, "O_O_bonds": 0}, "structure_from_the_learned_potentials": {"cell_angstrom": [10.5, 10.5, 29.0], "elements": "Si O O Si Si O O O O Si O O O Si O Si O Si O O O O Si O Si Si Si Si O O Si O O O Si Si Si Si O O O O Si O O O Si O O O O O O O O Si O O O O O O O O O Si O Si O Si O Si O O O Hf O O Hf O Hf Hf Hf O O Hf Hf O Hf O O O Hf O Hf O O O O O Hf Hf O O Hf O Hf O O O O O O Hf Hf O O Hf O O O O O Hf O Hf O O O Hf O Hf O O O Hf Hf O O Hf O O O O O Dy Ca O O Dy Ca O O O O Dy O Dy O O Dy Dy O", "tags": "0111101011101010110111000111001100110100100001010011111111011110001000012122112121212112222112111121222122111121111221221211222222122112121121211111111111111111111", "positions_angstrom": [[6.169, 8.598, 8.516], [9.631, 6.689, 12.616], [9.835, 3.027, 10.047], [9.613, 9.959, 11.028], [7.709, 5.908, 14.933], [3.147, 6.063, 6.757], [4.015, 4.794, 13.024], [7.966, 6.501, 6.014], [5.691, 8.431, 10.047], [8.242, 6.082, 11.99], [8.391, 4.49, 11.675], [3.481, 0.656, 8.177], [3.611, 1.99, 12.273], [1.668, 5.991, 7.447], [3.386, 7.924, 10.764], [1.436, 3.488, 6.148], [1.217, 6.04, 14.062], [5.15, 9.402, 14.147], [7.749, 8.847, 8.708], [3.465, 2.589, 15.001], [5.072, 1.145, 10.22], [1.32, 6.85, 11.523], [9.06, 3.06, 6.494], [9.16, 4.525, 7.138], [2.323, 1.757, 8.365], [9.715, 3.533, 11.588], [4.213, 1.8, 13.802], [2.441, 6.672, 10.408], [2.502, 4.258, 5.135], [5.231, 5.897, 5.357], [8.713, 7.781, 9.462], [8.907, 0.663, 14.514], [0.892, 1.212, 8.886], [1.892, 6.64, 8.927], [4.912, 7.828, 11.298], [10.059, 1.779, 14.32], [6.396, 6.218, 6.501], [0.578, 5.967, 12.612], [6.425, 4.864, 7.438], [9.197, 1.808, 7.527], [7.392, 6.321, 13.348], [5.918, 7.503, 7.357], [6.14, 3.351, 6.861], [2.119, 2.193, 6.812], [5.834, 2.175, 7.931], [2.951, 2.624, 9.645], [3.899, 4.96, 5.784], [9.902, 8.615, 10.132], [10.445, 3.09, 5.553], [4.702, 3.563, 6.112], [7.741, 4.304, 15.156], [2.821, 6.942, 15.892], [0.475, 4.426, 12.074], [9.505, 2.386, 12.778], [3.219, 5.283, 10.57], [4.119, 2.362, 10.771], [5.123, 3.636, 10.913], [9.13, 0.62, 9.944], [7.493, 2.953, 5.979], [5.789, 2.162, 13.986], [5.443, 6.296, 11.42], [7.96, 6.902, 10.637], [4.771, 8.805, 15.592], [9.209, 6.753, 8.345], [0.376, 6.528, 6.527], [5.028, 0.92, 8.595], [8.27, 9.788, 11.95], [9.854, 1.72, 9.01], [5.696, 10.062, 8.095], [9.309, 6.097, 6.897], [1.32, 4.409, 7.508], [4.486, 4.995, 11.545], [7.239, 10.099, 22.047], [5.834, 3.394, 20.034], [1.986, 2.364, 23.813], [5.49, 3.735, 22.338], [4.896, 5.02, 16.0], [1.07, 1.267, 14.456], [3.741, 6.319, 23.44], [8.631, 6.449, 19.548], [1.989, 3.734, 22.34], [4.839, 6.95, 16.631], [8.989, 8.985, 22.34], [7.177, 9.972, 18.849], [5.492, 5.174, 23.864], [6.903, 1.575, 19.643], [0.105, 7.294, 19.638], [7.238, 7.573, 21.856], [0.241, 6.32, 23.44], [0.236, 7.572, 21.856], [8.989, 7.615, 23.813], [0.251, 3.422, 18.168], [1.978, 9.91, 18.62], [5.491, 10.424, 23.863], [2.017, 4.835, 18.434], [5.304, 8.73, 20.303], [6.085, 7.884, 17.922], [8.938, 3.659, 20.279], [1.986, 7.614, 23.815], [0.244, 6.049, 17.82], [1.988, 8.984, 22.342], [7.241, 6.32, 23.439], [3.734, 7.572, 21.857], [0.515, 0.788, 17.887], [0.24, 1.071, 23.438], [0.239, 10.098, 22.05], [0.156, 2.21, 19.741], [3.77, 5.944, 18.235], [0.444, 8.576, 18.018], [3.221, 3.231, 17.984], [0.236, 2.322, 21.854], [7.823, 4.282, 17.757], [5.899, 6.226, 19.906], [9.584, 4.435, 16.743], [7.09, 7.971, 19.688], [8.989, 10.423, 23.864], [3.733, 2.322, 21.854], [7.362, 4.843, 19.639], [0.241, 4.849, 22.05], [1.99, 10.423, 23.864], [3.527, 8.592, 18.186], [5.487, 2.365, 23.809], [1.971, 3.573, 20.189], [3.821, 7.292, 19.752], [1.992, 5.172, 23.865], [3.74, 1.071, 23.438], [8.987, 2.365, 23.809], [3.74, 4.848, 22.05], [5.487, 7.615, 23.812], [8.99, 3.736, 22.338], [8.968, 1.158, 19.608], [7.24, 1.072, 23.436], [3.739, 10.098, 22.05], [9.145, 8.82, 20.103], [1.905, 0.99, 19.991], [5.489, 8.986, 22.339], [3.544, 2.107, 19.623], [7.235, 2.324, 21.853], [5.078, 0.819, 19.797], [0.843, 7.031, 15.926], [8.991, 5.174, 23.864], [1.954, 8.738, 20.251], [7.24, 4.851, 22.048], [0.361, 8.662, 15.009], [6.713, 6.871, 15.685], [9.225, 10.071, 18.185], [1.734, 9.815, 13.553], [9.97, 2.854, 15.546], [9.29, 6.2, 15.521], [3.059, 4.878, 14.863], [8.815, 8.806, 13.972], [1.878, 6.271, 19.896], [3.282, 0.709, 17.735], [1.44, 4.509, 16.312], [6.659, 9.908, 14.124], [5.233, 10.027, 17.815], [4.038, 0.153, 13.983], [6.108, 3.278, 16.17], [0.335, 10.208, 12.001], [4.91, 8.526, 12.765], [7.447, 1.049, 12.951], [1.74, 2.174, 16.516], [6.486, 1.703, 17.657]]}, "structure_after_r2SCAN": {"cell_angstrom": [10.5, 10.5, 29.0], "elements": "Si O O Si Si O O O O Si O O O Si O Si O Si O O O O Si O Si Si Si Si O O Si O O O Si Si Si Si O O O O Si O O O Si O O O O O O O O Si O O O O O O O O O Si O Si O Si O Si O O O Hf O O Hf O Hf Hf Hf O O Hf Hf O Hf O O O Hf O Hf O O O O O Hf Hf O O Hf O Hf O O O O O O Hf Hf O O Hf O O O O O Hf O Hf O O O Hf O Hf O O O Hf Hf O O Hf O O O O O Dy Ca O O Dy Ca O O O O Dy O Dy O O Dy Dy O", "tags": "0111101011101010110111000111001100110100100001010011111111011110001000012122112121212112222112111121222122111121111221221211222222122112121121211111111111111111111", "positions_angstrom": [[6.169, 8.598, 8.516], [9.443, 6.673, 12.461], [9.745, 3.052, 9.955], [9.556, 9.954, 10.978], [7.383, 5.902, 14.761], [3.147, 6.063, 6.757], [4.065, 4.838, 13.087], [7.966, 6.501, 6.014], [5.643, 8.478, 10.034], [8.057, 6.054, 11.857], [8.218, 4.466, 11.554], [3.481, 0.656, 8.177], [3.42, 2.058, 12.169], [1.668, 5.991, 7.447], [3.31, 7.926, 10.686], [1.436, 3.488, 6.148], [0.914, 5.916, 13.993], [4.943, 9.385, 14.043], [7.749, 8.847, 8.708], [3.246, 2.525, 14.89], [5.043, 1.178, 10.221], [1.228, 6.893, 11.542], [9.06, 3.06, 6.494], [9.16, 4.525, 7.138], [2.323, 1.757, 8.365], [9.551, 3.53, 11.488], [4.008, 1.771, 13.682], [2.354, 6.666, 10.436], [2.502, 4.258, 5.135], [5.231, 5.897, 5.357], [8.69, 7.773, 9.448], [8.699, 0.6, 14.335], [0.892, 1.212, 8.886], [1.892, 6.64, 8.927], [4.825, 7.814, 11.228], [9.835, 1.727, 14.152], [6.396, 6.218, 6.501], [0.381, 5.956, 12.513], [6.425, 4.864, 7.438], [9.197, 1.808, 7.527], [7.178, 6.345, 13.174], [5.918, 7.503, 7.357], [6.14, 3.351, 6.861], [2.119, 2.193, 6.812], [5.834, 2.175, 7.931], [2.956, 2.691, 9.558], [3.899, 4.96, 5.784], [9.88, 8.584, 10.129], [10.445, 3.09, 5.553], [4.702, 3.563, 6.112], [7.432, 4.299, 14.952], [2.519, 6.92, 15.648], [0.31, 4.434, 11.932], [9.321, 2.346, 12.622], [3.066, 5.252, 10.691], [4.064, 2.402, 10.726], [5.063, 3.662, 10.903], [9.096, 0.607, 9.887], [7.493, 2.953, 5.979], [5.59, 2.1, 13.849], [5.351, 6.282, 11.272], [7.826, 6.88, 10.507], [4.462, 8.835, 15.465], [9.209, 6.753, 8.345], [0.376, 6.528, 6.527], [5.028, 0.92, 8.595], [8.186, 9.746, 11.847], [9.854, 1.72, 9.01], [5.696, 10.062, 8.095], [9.309, 6.097, 6.897], [1.32, 4.409, 7.508], [4.413, 4.998, 11.571], [6.723, 9.977, 21.82], [5.322, 3.289, 19.825], [1.47, 2.241, 23.586], [4.974, 3.613, 22.11], [4.568, 4.948, 15.946], [0.844, 1.224, 14.338], [3.225, 6.196, 23.213], [8.152, 6.326, 19.367], [1.473, 3.611, 22.112], [4.462, 6.898, 16.442], [8.472, 8.863, 22.113], [6.706, 9.901, 18.694], [4.976, 5.051, 23.636], [6.463, 1.461, 19.473], [-0.366, 7.195, 19.431], [6.722, 7.451, 21.629], [-0.275, 6.198, 23.213], [-0.28, 7.45, 21.628], [8.473, 7.492, 23.586], [-0.199, 3.327, 17.954], [1.496, 9.829, 18.401], [4.975, 10.301, 23.636], [1.571, 4.742, 18.283], [4.818, 8.624, 20.075], [5.662, 7.835, 17.715], [8.397, 3.502, 20.038], [1.47, 7.491, 23.588], [-0.201, 5.949, 17.65], [1.472, 8.862, 22.114], [6.725, 6.198, 23.212], [3.218, 7.45, 21.63], [0.036, 0.706, 17.676], [-0.277, 0.948, 23.21], [-0.277, 9.975, 21.822], [-0.311, 2.092, 19.515], [3.262, 5.901, 18.016], [-0.01, 8.466, 17.757], [2.804, 3.169, 17.824], [-0.281, 2.199, 21.626], [7.4, 4.21, 17.521], [5.409, 6.129, 19.64], [9.195, 4.384, 16.549], [6.621, 7.874, 19.486], [8.473, 10.301, 23.636], [3.217, 2.199, 21.627], [6.865, 4.736, 19.408], [-0.275, 4.727, 21.823], [1.474, 10.3, 23.637], [3.063, 8.535, 17.993], [4.97, 2.242, 23.582], [1.471, 3.456, 19.986], [3.336, 7.21, 19.539], [1.476, 5.05, 23.638], [3.224, 0.948, 23.211], [8.47, 2.242, 23.582], [3.224, 4.726, 21.823], [4.971, 7.492, 23.584], [8.474, 3.613, 22.11], [8.524, 1.012, 19.423], [6.724, 0.949, 23.209], [3.222, 9.975, 21.823], [8.674, 8.709, 19.85], [1.437, 0.889, 19.778], [4.973, 8.863, 22.112], [3.102, 2.011, 19.436], [6.719, 2.202, 21.626], [4.616, 0.717, 19.598], [0.529, 6.977, 15.813], [8.474, 5.051, 23.636], [1.409, 8.644, 20.016], [6.724, 4.728, 21.82], [0.095, 8.572, 14.822], [6.328, 6.845, 15.453], [8.741, 9.968, 17.968], [1.55, 9.739, 13.508], [9.676, 2.836, 15.325], [8.934, 6.227, 15.367], [2.768, 4.786, 14.758], [8.551, 8.716, 13.859], [1.398, 6.174, 19.732], [2.805, 0.643, 17.527], [1.087, 4.476, 16.174], [6.458, 9.88, 14.017], [4.776, 9.973, 17.646], [3.844, 0.121, 13.763], [5.799, 3.216, 15.983], [0.287, 10.281, 11.9], [4.776, 8.438, 12.714], [7.243, 0.985, 12.802], [1.372, 2.112, 16.388], [6.072, 1.631, 17.481]]}, "notes_on_the_results": {"known_limit": "Where our DFT code holds a lanthanide's 4f shell in the core, it uses pslibrary's PAW files with an added f projector. That projector was set by agreement with VASP, so a repeat in VASP isn't wholly independent. "}, "run_times": ["melt and quench of 2 cells with the learned potential PET-MAD, 64 runs (163 atoms): 2,611 to 8,496 s each on 4 vCPUs (AMD EPYC, Intel Xeon).", "r²SCAN relaxation in our DFT code, 128 runs (163 atoms): 133 to 1,072 s each on 16 vCPUs (AMD EPYC, Intel Xeon).", "HSE06 single point in our DFT code, 4 runs (163 atoms): 507 to 1,267 s each on 16 vCPUs (AMD EPYC, Intel Xeon)."]}